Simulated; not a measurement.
{"formula": "HfNb3(PO4)6", "space_group": "R3", "property": "refractive index and optical absorption", "method": {"name": "r²SCAN by independent particles, moved to HSE06's gap, without excitons, local fields, phonons or spin–orbit coupling", "program": "dft"}, "notes": ["Optical spectrum by independent particles, in the DFT code with r²SCAN, without excitons, local fields, phonons or spin–orbit coupling. Every transition is moved up by 0.77 eV, which makes the least direct gap 0.90 eV, as in HSE06. That is also its band gap.", "Coordinates of k are in the reciprocal axes of the conventional cell.", "The remaining notes are on the crystal's structure and ground state.", "r²SCAN can choose the wrong magnetic order, or give one to a crystal that really has none."], "caution": "Some of these results are doubtful; see the notes after them.", "structure": {"cell": {"a": 8.774, "c": 22.265}, "sites": [["Hf", "3a", 0, 0, -0.0001], ["Nb", "3a", 0, 0, 0.2179], ["Nb", "3a", 0, 0, 0.5012], ["Nb", "3a", 0, 0, 0.718], ["P", "9b", 0.0495, 0.3839, 0.776], ["P", "9b", 0.0546, 0.6725, 0.2767], ["O", "9b", 0.0097, 0.8231, 0.5539], ["O", "9b", 0.0253, 0.8305, 0.2674], ["O", "9b", 0.0419, 0.207, 0.0549], ["O", "9b", 0.0408, 0.207, 0.7683], ["O", "9b", 0.1555, 0.472, 0.1196], ["O", "9b", 0.161, 0.7059, 0.6165], ["O", "9b", 0.161, 0.4747, 0.8322], ["O", "9b", 0.1688, 0.7092, 0.3323]], "relaxed_in": "r²SCAN", "starting_structure": "a guess, made by putting other elements into another crystal's structure, and relaxing or resizing it with learned potentials"}, "values": {"refractive_index_at_589_nm": null, "onset_of_direct_absorption_at_1_per_μm_eV": null}, "ground_state": {"method": "r²SCAN", "program": "dft", "energy_above_hull_meV_per_atom": 0, "magnetic_order": "ferromagnetic"}, "notes_on_the_results": {"notes": ["The unshifted direct gap is under 0.15 eV. The dipoles grow as one over that gap, and a shift doesn't shrink them, so the absorption near the edge can be far too high. So none of the figures in these notes is given as a value.", "The transition across r²SCAN's least direct gap, at a point near k = (0.29, −0.16, 0.06), is weak: its Kane energy 2|p|²/m is 0.03 eV, as a mean over polarisations (0.02 across c and 0.04 along c). No transition at that point up to 3.0 eV higher has a mean Kane energy of 1 eV. But absorption is strong just above that gap, from transitions at other k-points, so this one doesn't describe the edge, which is given no Kane energy.", "Averaged over polarisations, absorption reaches 1 per μm (10⁴ cm⁻¹) at 0.90 eV, which is at the band gap of 0.90 eV, and 10 per μm at 0.91 eV. At 589 nm (2.10 eV) there is none.", "Up to 8 eV, the mean ε₂ has peaks of 7.7 at 1.0 eV and 3.8 at 5.3 eV.", "With the ions held, the mean permittivity is 4.98 in the static limit, for a long-wave index of 2.23 and a birefringence of 0.420. At 589 nm the mean refractive index is 1.60 (1.70 across c and 1.38 along c), with a birefringence of 0.324. That photon's energy lies above the direct gap, so the index there is the real part of a complex one, and can change fast with the wavelength. The mean index rises by 0.2111 from 656 to 486 nm, for an Abbe number of 2.9, which doesn't count, since the crystal absorbs at or near those wavelengths.", "Sunlight (AM1.5G) offers 52.1 mA/cm² above the band gap of 0.90 eV, of which a film 500 nm thick on a mirror, with no reflection at its front, absorbs 27.9. With only the radiative loss of a perfect absorber with that gap, the film's efficiency would be 15.3%.", "The shift exceeds the gap that it corrects, so the strength of the absorption near the edge is uncertain. In a magnet one shift for all transitions is crude, and those within an ion's own shell, which colour many such crystals, are missing.", "HSE06 can hold up moments and open a false gap in a compound of a 4d or 5d metal that is really a metal, as many ruthenates and molybdates are.", "The remaining notes are on the crystal's structure and ground state.", "Without a U, the gap in r²SCAN of a compound with moments on an open d shell can be several times too narrow."], "on_the_method": {"known_error": "Our tests don't cover a spectrum that fails its checks."}}, "run_times": {"this_property": ["HSE06 single point with band energies, 2 runs (34 atoms, 16 k-points, spin-polarised): 2.7 min (bands at 5 k-points) and 6.8 min (bands at 18 k-points) on 16 vCPUs (AMD EPYC).", "PBEsol+U single point, 2 runs (34 atoms, 9 k-points, spin-polarised): 21 to 24 s each on 4 vCPUs (AMD EPYC).", "PBEsol+U search for the lowest filling of the orbitals (34 atoms, 9 k-points, spin-polarised, light settings): 3.3 min on 4 vCPUs (AMD EPYC).", "HSE06 single point with band energies (34 atoms, 16 k-points, bands at 5 k-points, spin-polarised): 8.0 min on 16 vCPUs (AMD EPYC).", "r²SCAN single point with independent-particle optics, 2 runs (34 atoms, 98 k-points, spin-polarised): 1.7 min (1 k-point for the optics, 60 empty bands) and 18 min (125 empty bands) on 16 vCPUs (AMD EPYC).", "Together these used 10 vCPU-hours."]}}